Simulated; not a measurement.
{"formula": "CoNi3", "space_group": "Pmmm", "property": "relaxed structure and formation energy", "method": {"name": "r²SCAN", "program": "dft", "known_error": "On magnetic metals in our tests, it missed measured formation enthalpies by 0.08 eV per atom and volumes by 2% on average. Its competing phases and elements may have used one too. Put on one zero, their energies agreed within 0.13 meV per atom in nine of ten, but about one magnetic run in fifty ended in another state."}, "notes": ["A learned potential took the relaxation's first steps, and DFT finished it. No distortion of lower symmetry was looked for, except any that an order of spins or orbitals brings, so the crystal may be unstable against one.", "The hull is built from a list of measured and predicted phases of these elements, in the same method. Most of those were relaxed by a learned potential and then loosely by DFT, which in a few left the potential's cell as it was.", "In our tests the cohesive energies of 22 transition metals missed by 0.4 eV per atom on average, and a compound carries its elements' errors in proportion.", "The states at the Fermi level are averaged over about 0.1 eV.", "A label such as Ni1 counts that element's sites, in the structure's order.", "The formation energy is relative to ferromagnetic fcc Co (lower in r²SCAN than its usual form) and ferromagnetic fcc Ni.", "r²SCAN puts the magnetic metals Cr, Fe and Co too low in energy beside many of their compounds, so one that has been made can seem unstable, most of all where that element is among its competing phases. In our tests, the formation energies of CoSb, Co₂P, Zr₂Co, HfCo₂, FeGe, FeSi and Cr₃Si lay about 0.1 to 0.2 eV per atom above measured ones, but those of Pt's alloys with Cr or Fe (CrPt₃, FePt, FePt₃ and Fe₃Pt) lay about as far below.", "r²SCAN can give a metal moments that are too large, or that the real one lacks, and can choose the wrong order."], "structure": {"cell": {"a": 2.443, "b": 3.527, "c": 4.899}, "sites": [["Co", "1a", 0, 0, 0], ["Ni", "1c", 0, 0, 0.5], ["Ni", "2t", 0.5, 0.5, 0.2493]], "relaxed_in": "r²SCAN", "before_relaxation": {"source": "a calculated one from the Alexandria database", "space_group": "Pmmm", "cell": {"a": 2.473, "b": 3.546, "c": 4.96}, "sites": [["Co", "1a", 0, 0, 0], ["Ni", "1c", 0, 0, 0.5], ["Ni", "2t", 0.5, 0.5, 0.2482]]}}, "values": {"formation_energy_eV_per_atom": -0.003, "energy_above_hull_meV_per_atom": 10, "cohesive_energy_eV_per_atom": 4.67, "band_gap_eV": 0.0, "states_at_fermi_level_per_eV_per_atom": 1.02, "unenhanced_sommerfeld_coefficient_mJ_per_K2_per_mol_of_atoms": 2.4, "density_g_per_cm3": 9.24, "volume_Å3_per_atom": 10.56, "magnetic_order": "ferromagnetic", "kind_of_order_is_decided_in_this_method": true, "net_moment_μB_per_formula_unit": 4.0, "dimensions_of_bonding": 3, "is_polar": false, "nearest_neighbours_Å": {"Co–Co": 2.44, "Ni–Ni": 2.44}, "neighbours": {"Co": "2 Co at 2.44 Å and 10 Ni (2 at 2.45 and 8 at 2.47 Å) [cuboctahedron]", "Ni1": "10 Ni (2 at 2.44 and 8 at 2.47 Å) and 2 Co at 2.45 Å [cuboctahedron]", "Ni2": "8 Ni (3 at 2.44, 1 at 2.46 and 4 at 2.47 Å) and 4 Co at 2.47 Å [cuboctahedron]"}, "lowest_mixture_of_other_formulas": [{"formula": "CoNi8", "space_group": "I4/mmm", "share_of_atoms": 0.643, "formation_energy_eV_per_atom": -0.007, "structure_is_from": "Alexandria"}, {"formula": "CoNi", "space_group": "Pmma", "share_of_atoms": 0.357, "formation_energy_eV_per_atom": -0.024, "structure_is_from": "our own calculations"}], "energy_above_that_mixture_meV_per_atom": 10}, "measured": ["Measured on CoNi3 (alloy, Fm-3m): saturation moment per atom 0.9625 μB (magnetic induction).", "Measured on Ni3Co (Fm-3m): saturation moment per atom 0.9 μB (extrapolated to 0 K and infinite field, magnetic induction).", "Measured on Co0.25Ni0.75 (alloy, fcc, Fm-3m): saturation moment per atom 0.876 μB (298 K)."], "notes_on_the_results": {"notes": ["Another structure of this formula, one built by analogy with a form of CoPt₃, in space group R-3m, lies 6 meV per atom above the crystal."]}, "run_times": {"relaxation_and_ground_state": ["The learned potential PET-OMat, first guess at the structure, which DFT may not use (4 atoms): 9 s on 4 vCPUs (AMD EPYC).", "r²SCAN single point, 22 runs: from 7 s (4 atoms, 700 k-points, light settings) to 48 s (8 atoms, 360 k-points, spin-polarised, light settings) on 4 vCPUs (AMD EPYC), summing to 8.3 min.", "r²SCAN single point (8 atoms, 1,056 k-points, spin-polarised): 27 s on 16 vCPUs (AMD EPYC).", "r²SCAN relaxation, 4 runs (spin-polarised): from 10 s (4 atoms, 880 k-points, 5 steps) to 40 s (8 atoms, 432 k-points, 6 steps) on 16 vCPUs (AMD EPYC), summing to 99 s.", "r²SCAN single point, 8 runs (spin-polarised, light settings): from 26 s (4 atoms, 700 k-points) to 4.6 min (8 atoms, 384 k-points) on 4 vCPUs (AMD EPYC), summing to 14 min.", "r²SCAN single point with band energies (4 atoms, 4,940 k-points, bands at 767 k-points, spin-polarised): 29 s on 16 vCPUs (AMD EPYC).", "Together these used 2.2 vCPU-hours."]}}